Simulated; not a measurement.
{"step": "NbF5* → NbF4* + F*", "covered_by": "I*, 8 in the cell, or 5.2 a nm²", "face": "NbSi₂(10-12)", "about": "Part of a network of reactions for the thermal atomic layer deposition of NbSi2 on itself. The slab was cut from the crystal at rev-vdW-DF2's lattice (a = 4.810, c = 6.607 Å), and is 7.6 Å thick, with its lowest 52% of atoms held and Si outermost. In rev-vdW-DF2 it had the lowest surface energy, by only 1 to 3%, of 24 endings of 6 low-index faces that aren't polar, each in its smallest cell, at chemical potentials midway between those of the film's equilibria with its two neighbouring solids. In rev-vdW-DF2's tests of this slab with Cl, CO and an adatom, a finer k-mesh than the energies' moved an energy of adsorption by up to 0.006 eV (0.5%), a wider cell (where the site was the same) by 0.01 eV (1.0%), and more held layers by 0.03 eV (2.5%), where the percentages are of those energies' mean size.", "method": "Plane-wave PAW DFT in our DFT code. rev-vdW-DF2 made the structures and vibrations, from starts that learned potentials proposed, and r²SCAN+rVV10, optB88-vdW and RPBE are single points on those structures. optB88-vdW is close kin to rev-vdW-DF2, so their agreement shows little. RPBE has no dispersion, so it binds large fragments too weakly, to the slab and to each other. A star marks what is adsorbed. Energies are electronic, with no zero-point energy unless they say so. PET-MAD ran with D3 dispersion. The slab is Nb27Si60, with its lowest 45 atoms held, in a cell of 1.53 nm² by 27.5 Å, with a dipole correction. Its k-mesh is 2×2 shifted for structures and 3×3 shifted for energies, which are extrapolated from a Gaussian smearing of 0.2 eV. Each energy had a search for lower electronic states. rev-vdW-DF2's also tested for a magnet, and the other methods have spin only where it found one. In a bond or a structure the slab's atoms are marked (s) and the layer's (l), and z is from the slab's highest atom under the layer alone. Atoms count as bonded within 1.22 times the sum of their covalent radii plus 0.1 Å, and hollows of different stacking aren't told apart. Wavenumbers are with the slab held still, so by the reduced mass the stretch of a bond to one of its atoms is too low, by up to about half where that atom is much the lighter. The layer is held still too, so the stretch of a heavy atom's bond to one of its light atoms can be several times too low. The layer's copies are spectators, and whatever the equation names is added to them. Every structure has that same count, which stay whole on the slab but are arranged anew, and its energy is taken against the layer alone, as its own search arranged it, which needn't be the lowest way. What is added can squeeze the spectators into the rest of a small cell, which can cost more than on a wide face at this coverage. Only a metal atom that is added, bare or in a complex, may bond to spectators, and not if one of its ligands is their like. Any other bond to one counts as another species, and so as another step. Whether such a layer would form, or last at a process's temperature, isn't tested here. Each reactant and product is at its lowest found, in a cell of its own with the whole layer. But NbF5* was sought by landing the free molecule, so a lower form may lie behind a barrier. A path may pass through such a form, and the values still count from the given one.", "the_layer_alone_in_rev-vdW-DF2": {"copies_by_their_bonds": {"I to 1 Nb and 1 Si": 6, "I to 1 Si": 2}}, "search": "The learned potential PET-MAD began 18 scans and 40 guesses with the bonds half made, tried tops in 64 further arrangements of the spectators, and refined the lowest. DFT tried 2 of its lowest paths, and a lower one may exist. Moves between sites, of the spectators too, are taken to be faster than the step.", "known_errors": ["Against 15 barriers of small molecules on Ru, Rh, Ir and NiAl, derived from measurements (three are those of functionals that match molecular beams, one of them RPBE), the mean absolute error was 0.41 eV (46% of the mean size) in rev-vdW-DF2, 0.50 (55%) in r²SCAN+rVV10, 0.35 (39%) in optB88-vdW and 0.16 (18%) in RPBE. On average rev-vdW-DF2 put the 7 from the gas 0.56 eV (77%) too low, the 5 splittings on the surface 0.29 eV (31%) too low and the 3 recombinations 0.28 eV (22%) too high. In rev-vdW-DF2, 29 differences between them of over 0.2 eV (0.87 on average) were 58% off, and 86% had the right sign. So rev-vdW-DF2 missed our pass mark (0.2 eV and 25%, with differences under 50% off and 85% right in sign). RPBE met it. Trends between faces are barely tested. No measured case had a halogen, a precursor or a large ligand, or was on Mo or a silicide.", "In all 26 whole reactions that were checked against tabulated enthalpies (of metal halides, carbonyls and RuO₄), all four methods put the way from the gaseous precursor to the film too far uphill, by a mean 1.6 to 1.9 eV a molecule (47% to 57% of the mean size). Their spread doesn't show this error, and how it's shared among the steps is unknown.", "That check is of clean faces. Among spectators only two values were checked, water's binding among O on Ru and CO's barrier to burning among O on Rh (with 0.44 of a layer, against the measured 0.5), and the mean absolute error was 0.18 eV (20% of the mean size) in rev-vdW-DF2, 0.33 (37%) in r²SCAN+rVV10, 0.18 (21%) in optB88-vdW and 0.27 (30%) in RPBE. These are too few for a pass.", "A lower arrangement may exist. A fragment that is no step's reactant has seldom had such a start.", "Of 161 random states and tops on covered faces, a search twice as long from another seed found one lower by over 0.1 eV for 29 (18%), by 1.12 eV at most, and only a higher one for 25. It found one for 1 of the 2 that had none.", "In 14 random cases with no spin in the narrower cells, VASP's r²SCAN+rVV10 gave the saddles' heights over their two ends within 0.008 eV of this program's on average (1.0% of their mean size), and 0.04 eV at worst."], "outcome": "The top is a saddle that was converged on DFT's forces, with a negative curvature along its mode. DFT relaxations from its two sides gave the structures before and after it. Those could stop at 0.05 eV/Å, so either may be a shelf and no true minimum. The saddle's mode hardly changes the reacting Nb–F distance, so it's mainly another motion, such as a turn, a slide or an approach to the slab.", "top_above_the_reactants_eV": {"covered": {"rev-vdW-DF2": 0.42, "r²SCAN+rVV10": 0.43, "optB88-vdW": 0.41, "RPBE": 0.16, "range": "0.27 eV, 76% of their mean size (0.02 eV without RPBE)"}, "clean": {"rev-vdW-DF2": 0.01, "r²SCAN+rVV10": 0.03, "optB88-vdW": 0.01, "RPBE": -0.03}}, "top_above_the_free_molecule_eV": {"covered": {"rev-vdW-DF2": -0.16, "r²SCAN+rVV10": -0.26, "optB88-vdW": -0.31, "RPBE": 0.33, "range": "0.64 eV, 242% of their mean size (0.15 eV without RPBE)", "signs": "differ, but only by RPBE's"}, "clean": {"rev-vdW-DF2": -0.7, "r²SCAN+rVV10": -0.99, "optB88-vdW": -0.77, "RPBE": 0.63}}, "rise_of_the_top_from_the_clean_face_eV": {"rev-vdW-DF2": 0.53, "r²SCAN+rVV10": 0.73, "optB88-vdW": 0.46, "RPBE": -0.3, "range": "1.03 eV, 204% of their mean size (0.27 eV without RPBE)", "signs": "differ, but only by RPBE's"}, "rates": {"about": "By transition-state theory, at kT/h over the highest in free energy of the top and the two sides, with no tunnelling, diffusion or count of equivalent paths. Where two fragments meet, a constant is per site, and is to be multiplied by both coverages. The adsorbate's atoms vibrate harmonically on a rigid slab, with imaginary modes and those under 50 cm⁻¹ raised to that, which understates the entropy of what is loosely bound. They leave out the layer's own vibrations and the entropy of its arrangements. The products apart have no energy here, so no rise to them is counted.", "°C": [200, 300, 400], "forward": {"rev-vdW-DF2_zero_point_change_to_the_top_eV": -0.01, "rev-vdW-DF2_prefactor_over_the_top_at_300_°C_per_s": "1.5e+12", "log10_rate_constant_per_s": {"rev-vdW-DF2": [7.8, 8.6, 9.1], "r²SCAN+rVV10": [7.7, 8.5, 9.0], "optB88-vdW": [7.8, 8.6, 9.1], "RPBE": [10.5, 10.8, 11.0], "range": [2.8, 2.3, 2.0], "range_without_RPBE": [0.1, 0.1, 0.1]}}, "from_the_gas": {"about": "Of an ideal gas that is trapped at every collision, and then either leaves or takes this step, on 15 sites a nm². It assumes a free way to where the path begins, which may be a ready hole in the layer, so the real chance may be orders of magnitude lower.", "collisions_per_site_and_s_at_10_Pa": [5900.0, 5400.0, 4900.0], "log10_chance_per_collision_if_the_way_in_is_free": {"rev-vdW-DF2": [-2.8, -2.9, -2.9], "r²SCAN+rVV10": [-1.8, -2.0, -2.2], "optB88-vdW": [-1.2, -1.6, -1.8], "RPBE": [-8.0, -7.2, -6.6], "range": [6.8, 5.6, 4.8], "range_without_RPBE": [1.6, 1.3, 1.1]}}}, "in_rev-vdW-DF2": {"apart": {"NbF5*": "it lies clear of the slab; Nb to a spectator's I"}, "along_the_path": {"before": {"eV_against_the_top_on_the_structures_mesh": -0.38, "parting_Nb1–F3_Å": 2.21, "bonded": "F to 1 Si; Nb to a spectator's I"}, "top": {"eV_against_the_top_on_the_structures_mesh": 0.0, "parting_Nb1–F3_Å": 3.86, "bonded": "F to 1 Si; Nb to a spectator's I"}, "after": {"eV_against_the_top_on_the_structures_mesh": -0.06, "parting_Nb1–F3_Å": 3.95, "bonded": "F to 1 Si; Nb to a spectator's I"}}, "at_the_top": {"bonds_to_the_slab_Å": {"F3–Si(s)": [1.64]}, "own_bonds_Å": {"Nb1–F2": 1.87, "Nb1–F4": 1.85, "Nb1–F5": 1.88, "Nb1–F6": 1.88}, "bader_charge_e": -0.62, "bader_charges_e": {"Nb1": 2.67, "F2": -0.59, "F3": -0.87, "F4": -0.59, "F5": -0.62, "F6": -0.62}, "work_function_eV": {"the_layer_alone": 4.75, "with_it": 4.91}, "wavenumbers_cm-1": "38i 18 23 48 98 125 130 136 149 178 198 206 272 581 602 652 668 692", "to_the_nearest_spectators_Å": ["Nb1–I(l) 2.77", "F6–I(l) 3.54", "F4–I(l) 3.62"], "structure_Å": "Nb1 0.00 0.00 4.46; F2 -0.28 -0.60 6.20; F3 -1.41 -2.13 1.56; F4 -1.60 -0.06 3.53; F5 0.02 1.73 5.18; F6 0.85 -1.64 4.14; Si(s) -1.73 -1.75 0.00; I(l) 1.92 0.99 2.73; I(l) 2.52 -3.11 1.38; I(l) -4.73 -0.69 1.84"}}, "notes": ["NbF5* is bound differently on the clean face (Nb to 2 Nb and 3 Si; F to 1 Si (×3); F to 1 Nb), so the two faces' values are of unlike states.", "The two faces' tops are bound in unlike ways, so their difference includes a change of path.", "Where a top lies below the reactants or the products, the barrier is only the rise to the higher of those.", "In RPBE the reactant lies above the free molecule at this structure, so barriers and rates from that state mean little there."], "doubts": ["The barrier to getting through the layer from the gas has no estimate here, and may be what limits this step.", "Some of these results are doubtful; see the notes after them."], "notes_on_the_results": {"doubts": ["In NbF5* on the clean face one Nb–F bond is 2.40 Å, against another's 1.89, so that ligand has nearly left."]}, "run_times": ["a search for a fragment's layers with the learned potential PET-MAD (103 atoms): 1,825 s on 16 vCPUs (AMD EPYC).", "anneals by molecular dynamics, and relaxations with a learned potential, and not DFT (95 atoms): 102 s on one shared H100.", "relaxations with a learned potential, and not DFT (95 atoms): 1 s on one shared H100.", "rev-vdW-DF2 relaxation of a slab in our DFT code, 5 runs (95 atoms): 81 to 130 s each on 16 vCPUs (AMD EPYC, Intel Xeon).", "rev-vdW-DF2 single point on a slab in our DFT code, with a search for lower electronic states, 4 runs (95 to 101 atoms): 45 to 400 s each on 16 vCPUs (AMD EPYC, Intel Xeon).", "a search for a fragment's poses with the learned potential PET-MAD (93 atoms): 901 s on 16 vCPUs (AMD EPYC).", "a search for a step's saddles with the learned potential PET-MAD, 2 runs (93 to 101 atoms): 708 to 2,384 s each on 16 vCPUs (AMD EPYC).", "a search for a fragment's poses among spectators with the learned potential PET-MAD (101 atoms): 1,578 s on 16 vCPUs (Intel Xeon).", "rev-vdW-DF2 search for a saddle and its ends in our DFT code, with the learned potential PET-MAD choosing the steps (101 atoms): 648 s on 16 vCPUs (AMD EPYC).", "r²SCAN+rVV10 single point on a slab in our DFT code, with a search for lower electronic states, 2 runs (95 to 101 atoms): 211 to 214 s each on 16 vCPUs (AMD EPYC).", "optB88-vdW single point on a slab in our DFT code, with a search for lower electronic states, 2 runs (95 to 101 atoms): 73 to 77 s each on 16 vCPUs (AMD EPYC).", "RPBE single point on a slab in our DFT code, with a search for lower electronic states, 2 runs (95 to 101 atoms): 68 to 89 s each on 16 vCPUs (Intel Xeon).", "rev-vdW-DF2 force constants of an adsorbate by finite differences in our DFT code (101 atoms): 621 s on 16 vCPUs (AMD EPYC)."]}